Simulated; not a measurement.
{"formula": "ScTe2", "space_group": "Immm", "property": "electron–phonon coupling and superconductivity", "method": {"name": "Harmonic phonons and their coupling to the electrons by linear response in PBEsol, with spin–orbit coupling, and then the isotropic Eliashberg equations, with an assumed μ* of 0.13, the conventional value (arXiv:cond-mat/9604124), which we take at the phonons' root mean square energy", "program": "dft", "known_error": "In our tests on 11 heavy superconductors it gave 0.4 to 3.4 times the measured transition temperatures, and typically 0.8 times."}, "notes": ["The mesh of phonons stands for a supercell 12 Å wide. The electrons' smearing of 0.4 eV, with which the phonons were calculated, can hide a weak charge-density wave. For the sums over the Fermi surface, the phonons and their coupling were interpolated onto a much denser mesh.", "A transition temperature of zero means that none was found down to 0.1 K.", "Our own script gets the gap at 0 K, which is Δ and not 2Δ, from the isotropic transition by Mitrović's fit, the coherence length from that gap, and the penetration depth from λ and the plasma energy, as means over directions for a crystal without defects.", "It's in PBEsol since we don't run r²SCAN's linear response with spin–orbit coupling."], "caution": "Some of these results are doubtful; see the notes after them.", "structure": {"cell": {"a": 3.978, "b": 5.927, "c": 13.742}, "sites": [["Sc", "4i", 0, 0, 0.3651], ["Te", "4g", 0, 0.2518, 0], ["Te", "4j", 0.5, 0, 0.2134]], "relaxed_in": "r²SCAN+rVV10", "starting_structure": "a calculated one from the Alexandria database"}, "values": {"electron_phonon_coupling_lambda": 0.41, "lambda_by_the_element_that_moves": {"Sc": 0.14, "Te": 0.27}, "three_lowest_branches_share_of_lambda_percent": 24, "most_strongly_coupled_share_of_the_zone_that_gives_half_of_lambda_percent": 25, "superconducting_temperature_K": 0.26, "superconducting_temperature_at_other_mu_star_K": {"0.10": 0.6, "0.16": 0}, "superconducting_temperature_anisotropic_K": 0.29, "superconducting_temperature_by_mcmillans_formula_K": 0.31, "superconducting_temperature_by_allen_and_dynes_formula_K": 0.32, "superconducting_gap_meV": 0.039, "london_penetration_depth_nm": 64, "coherence_length_nm": 2300, "sommerfeld_coefficient_with_phonon_enhancement_mJ_per_K2_per_mol_of_formula_units": 3.5, "states_of_both_spins_at_fermi_level_per_eV_per_atom": 0.35, "plasma_energy_eV": 3.7, "root_mean_square_fermi_speed_1e6_m_per_s": 0.62, "coupling_weighted_logarithmic_mean_phonon_energy_meV": 13, "coupling_weighted_root_mean_square_phonon_energy_meV": 16, "lambda_times_mean_square_phonon_energy_meV2": 110, "phonon_energy_below_which_half_of_lambda_lies_meV": 12, "highest_phonon_energy_meV": 30}, "ground_state": {"method": "r²SCAN+rVV10", "program": "dft", "energy_above_hull_meV_per_atom": 56, "magnetic_order": "none"}, "notes_on_the_results": {"notes": ["The values aren't for the structure given, but for the one to which it relaxes again in PBEsol without dispersion forces or spin–orbit coupling, where its volume is 3.9% smaller.", "The anisotropic transition temperature is from equations that let the gap vary over the Fermi surface, and follow the density of states away from the Fermi level. At a quarter of that temperature, the middle 90% of the states at the Fermi level have gaps of 0.024 to 0.050 meV, a spread of 63% of their mean. With a transition under 1 K, that spread is unsure, and isn't among the values.", "With an eighth of the points on the mesh for the Fermi surface, λ comes out within 1%, and the transition within 0.1 K. The full mesh's density of states is within 3% of the converged one. The phonons' own mesh wasn't refined. The phonons were calculated directly at none of the wavevectors that would double the primitive cell, so an instability there could be missed."]}, "run_times": {"this_property": ["PBEsol single point, 2 runs (6 atoms): 4 s (60 k-points) and 14 s (588 k-points) on 4 vCPUs (AMD EPYC).", "PBEsol relaxation (6 atoms, 240 k-points, 5 steps): 15 s on 4 vCPUs (AMD EPYC).", "PBEsol relaxation (6 atoms, 588 k-points, 5 steps): 10 s on 16 vCPUs (AMD EPYC).", "PBEsol+SOC DFPT electron–phonon coupling with its ground state, Boltzmann resistivity and Eliashberg equations (6 atoms, 243 k-points, 9-point q-mesh, 4,608-point fine k- and q-mesh): 73 min on 60 vCPUs (Intel Xeon).", "Together these used 73 vCPU-hours."]}}